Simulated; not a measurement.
{"series": "the passivants of one O vacancy (at O164, a vacancy of O) in a stack of Al₂O₃ on Al₀.₂₅Ga₀.₇₅N(0001), by the passivant", "what_changes": "the passivant", "about": "These values are gathered from the members' own records, and the series may have further members that aren't given here. A pair of members is compared in the methods that have both. The methods disagree on it if two put it in opposite orders, each by more than any stated margin, and it's otherwise too close to tell if one is within that margin. Signs are counted likewise. A percentage is null where the mean size is within the margin. Agreement between methods doesn't show that they're right.", "quantities": [{"quantity": "the binding energy against the free atoms or radicals, in eV, with the Fermi level at mid-gap in Al₀.₂₅Ga₀.₇₅N", "methods_and_checks": ["Plane-wave PAW DFT, with waves that fade out about a cutoff of 510 eV and end at 561, the one k-point (¼, ¼, ¼) and 0.01 eV of Gaussian smearing. The meta-GGA r²SCAN and the screened hybrid HSE06 each relaxed all the atoms, at a fixed lattice. The learned potential PET-MAD proposed the forms. Each defect is in its lowest held charge, and a group such as OH is whole unless a note says otherwise. A layer's band edges are calculated apart, in the same functional on a k-mesh, and lined up by the potential at its inner atoms. They are the bulk material's, and lack a thin layer's confinement, though a monolayer's are those of the lone sheet. A crystal's have r²SCAN's shift from spin–orbit coupling, which nothing else has, and a glass's lie in the tails of its bands. Against 10 measured activation energies of H₂'s reaction with dangling bonds and of the H's loss, with zero-point terms, HSE06 was 0.35 eV off on average (16% of their size). That missed our marks, but beat predicting no change between like cases. The others' mean misses were: HISS 0.36 eV (17%), r²SCAN 0.39 eV (18%). At the Si and Ge of a channel, its barriers counted from H₂ in the gas were on average 0.33 eV too low (21%), and its energies to free an H atom 0.48 eV too high (18%). Some of the measured barriers count from H₂ dissolved in the oxide, which could move that first error by 0.1 eV (6%) either way. Those are all in Si, SiGe, SiC or SiO₂, and no other material's, passivant's or step's energy was checked. r²SCAN's anharmonic X–H stretches were on average 2.6% from 12 measured ones, some of them on free surfaces. That failed our check, as it did no better between like cases than predicting no change. Against 10 measured levels of dangling bonds at Si and SiC under SiO₂, HSE06 was 0.58 eV off on average (28% of the gap). That failed our check, as it did no better between like cases than predicting no change. On Si its +1/0 levels were on average 0.31 eV too low (28%), and its 0/−1 levels 0.13 eV too high (12%). On SiC those of a C adatom over a second-layer C, which may not be the measured centre, were 2.01 eV too high (62%). On the hollow site, which was tried afterwards, its +1/0 level was 0.43 eV too low (13%), and its 0/−1 level 0.92 eV too high (28%). Against 46 measured levels of main-group defects in bulk crystals, placed in the middle of such stacks' channels, HSE06 gave a value for 43, and was 0.13 eV off on average (7% of the gap). That missed our marks, but beat predicting no change between like cases. Against 24 measured levels of transition metals placed likewise, HSE06 was 0.18 eV off on average (13% of the gap). That passed our check. Against 9 measured levels in insulators, which are less surely assigned, HSE06 gave a value for 7, and was 0.54 eV off on average (8% of the insulator's calculated gap), mostly too low. That missed our marks, but beat predicting no change between like cases. Against 36 measured valence offsets at insulators, HSE06 was 0.73 eV off on average (36% of their size), mostly too low. That missed our marks, but beat predicting no change between like cases. HSE06's isotropic hyperfine couplings were a median of 22% from 9 measured ones. That missed our marks, but beat predicting no change between like cases. For Al₂O₃ on Al₀.₂₅Ga₀.₇₅N(0001), the HSE06 barrier for holes from Al₀.₂₅Ga₀.₇₅N into amorphous Al₂O₃, at its (0001) face, is 0.77 eV (77%) under the median of 2 laboratories' measurements. For Al₂O₃ on Al₀.₂₅Ga₀.₇₅N(0001), the HSE06 barrier for electrons from Al₀.₂₅Ga₀.₇₅N into amorphous Al₂O₃, at its (0001) face, is 0.64 eV (30%) under one laboratory's measurement. On Al₂O₃ on Al₀.₂₅Ga₀.₇₅N(0001): The disorder of so small a cell leaves a built-in field of about 0.6 V/nm in the film, in HSE06, which shifts its levels with depth. The Al₂O₃ has partly ordered, following the crystal, with its O in five planes, so it is no true glass, though its band edges are taken as the glass's."], "members": [{"member": "F", "note": "At mid-gap HSE06 has the charge +2 when bare, and +1 with the passivant.", "HSE06": 5.8, "HISS": 5.85, "r²SCAN": 6.31}, {"member": "H", "note": "At mid-gap HSE06 has the charge +2 when bare, and +1 with the passivant. In HSE06's charge +3 the passivant has left the vacancy's neighbours, and bonds only to O267. The stack's own O267 lies within 1.2 Å of the vacant site, so that charge's energies and levels aren't those of an open vacancy. In HSE06's charge +2 the passivant has left the vacancy's neighbours, and bonds only to O267. The vacancy has itself moved or spread, so that charge's energies and levels include a rearrangement, which the bare defect's may lack. With the passivant: In r²SCAN charge +3 lies 1.56 eV lower, by its relaxation alone, once the defect has moved to a site nearby, which isn't counted here. With the passivant: In HSE06 these atoms have left their sites in the clean stack, by up to 2.2 Å: in charge +3, O267; in charge +2, O185 and O267. The energies and levels of such a charge include that rearrangement.", "HSE06": 2.73, "HISS": 2.73, "r²SCAN": 3.08}], "agreement": {"margin": 0.05, "all methods": {"on_each_member's_sign": {"agree": 2, "disagree": 0}, "on_each_pair's_order": {"agree": 1, "disagree": 0}}, "HISS against HSE06": {"on_each_member's_sign": {"agree": 2, "disagree": 0}, "on_each_pair's_order": {"agree": 1, "disagree": 0}, "mean_difference": 0.025, "mean_absolute_difference_as_percent_of_the_mean_size": 0.6, "mean_absolute_difference_in_changes_between_members_as_percent_of_their_mean_size": 1.6}, "r²SCAN against HSE06": {"on_each_member's_sign": {"agree": 2, "disagree": 0}, "on_each_pair's_order": {"agree": 1, "disagree": 0}, "mean_difference": 0.43, "mean_absolute_difference_as_percent_of_the_mean_size": 10.1, "mean_absolute_difference_in_changes_between_members_as_percent_of_their_mean_size": 5.2}}}, {"quantity": "the energy that passivation takes up, in eV, with atoms exchanged with their elements and the Fermi level at mid-gap in Al₀.₂₅Ga₀.₇₅N", "methods_and_checks": ["Plane-wave PAW DFT, with waves that fade out about a cutoff of 510 eV and end at 561, the one k-point (¼, ¼, ¼) and 0.01 eV of Gaussian smearing. The meta-GGA r²SCAN and the screened hybrid HSE06 each relaxed all the atoms, at a fixed lattice. The learned potential PET-MAD proposed the forms. Each defect is in its lowest held charge, and a group such as OH is whole unless a note says otherwise. A layer's band edges are calculated apart, in the same functional on a k-mesh, and lined up by the potential at its inner atoms. They are the bulk material's, and lack a thin layer's confinement, though a monolayer's are those of the lone sheet. A crystal's have r²SCAN's shift from spin–orbit coupling, which nothing else has, and a glass's lie in the tails of its bands. Against 10 measured activation energies of H₂'s reaction with dangling bonds and of the H's loss, with zero-point terms, HSE06 was 0.35 eV off on average (16% of their size). That missed our marks, but beat predicting no change between like cases. The others' mean misses were: HISS 0.36 eV (17%), r²SCAN 0.39 eV (18%). At the Si and Ge of a channel, its barriers counted from H₂ in the gas were on average 0.33 eV too low (21%), and its energies to free an H atom 0.48 eV too high (18%). Some of the measured barriers count from H₂ dissolved in the oxide, which could move that first error by 0.1 eV (6%) either way. Those are all in Si, SiGe, SiC or SiO₂, and no other material's, passivant's or step's energy was checked. r²SCAN's anharmonic X–H stretches were on average 2.6% from 12 measured ones, some of them on free surfaces. That failed our check, as it did no better between like cases than predicting no change. Against 10 measured levels of dangling bonds at Si and SiC under SiO₂, HSE06 was 0.58 eV off on average (28% of the gap). That failed our check, as it did no better between like cases than predicting no change. On Si its +1/0 levels were on average 0.31 eV too low (28%), and its 0/−1 levels 0.13 eV too high (12%). On SiC those of a C adatom over a second-layer C, which may not be the measured centre, were 2.01 eV too high (62%). On the hollow site, which was tried afterwards, its +1/0 level was 0.43 eV too low (13%), and its 0/−1 level 0.92 eV too high (28%). Against 46 measured levels of main-group defects in bulk crystals, placed in the middle of such stacks' channels, HSE06 gave a value for 43, and was 0.13 eV off on average (7% of the gap). That missed our marks, but beat predicting no change between like cases. Against 24 measured levels of transition metals placed likewise, HSE06 was 0.18 eV off on average (13% of the gap). That passed our check. Against 9 measured levels in insulators, which are less surely assigned, HSE06 gave a value for 7, and was 0.54 eV off on average (8% of the insulator's calculated gap), mostly too low. That missed our marks, but beat predicting no change between like cases. Against 36 measured valence offsets at insulators, HSE06 was 0.73 eV off on average (36% of their size), mostly too low. That missed our marks, but beat predicting no change between like cases. HSE06's isotropic hyperfine couplings were a median of 22% from 9 measured ones. That missed our marks, but beat predicting no change between like cases. For Al₂O₃ on Al₀.₂₅Ga₀.₇₅N(0001), the HSE06 barrier for holes from Al₀.₂₅Ga₀.₇₅N into amorphous Al₂O₃, at its (0001) face, is 0.77 eV (77%) under the median of 2 laboratories' measurements. For Al₂O₃ on Al₀.₂₅Ga₀.₇₅N(0001), the HSE06 barrier for electrons from Al₀.₂₅Ga₀.₇₅N into amorphous Al₂O₃, at its (0001) face, is 0.64 eV (30%) under one laboratory's measurement. On Al₂O₃ on Al₀.₂₅Ga₀.₇₅N(0001): The disorder of so small a cell leaves a built-in field of about 0.6 V/nm in the film, in HSE06, which shifts its levels with depth. The Al₂O₃ has partly ordered, following the crystal, with its O in five planes, so it is no true glass, though its band edges are taken as the glass's."], "members": [{"member": "F", "note": "At mid-gap HSE06 has the charge +2 when bare, and +1 with the passivant.", "HSE06": -5.02, "HISS": -5.2, "r²SCAN": -5.46}, {"member": "H", "note": "At mid-gap HSE06 has the charge +2 when bare, and +1 with the passivant. In HSE06's charge +3 the passivant has left the vacancy's neighbours, and bonds only to O267. The stack's own O267 lies within 1.2 Å of the vacant site, so that charge's energies and levels aren't those of an open vacancy. In HSE06's charge +2 the passivant has left the vacancy's neighbours, and bonds only to O267. The vacancy has itself moved or spread, so that charge's energies and levels include a rearrangement, which the bare defect's may lack. With the passivant: In r²SCAN charge +3 lies 1.56 eV lower, by its relaxation alone, once the defect has moved to a site nearby, which isn't counted here. With the passivant: In HSE06 these atoms have left their sites in the clean stack, by up to 2.2 Å: in charge +3, O267; in charge +2, O185 and O267. The energies and levels of such a charge include that rearrangement."}]}, {"quantity": "the level +1/0 with the passivant, in eV over the valence edge of Al₀.₂₅Ga₀.₇₅N", "methods_and_checks": ["Plane-wave PAW DFT, with waves that fade out about a cutoff of 510 eV and end at 561, the one k-point (¼, ¼, ¼) and 0.01 eV of Gaussian smearing. The meta-GGA r²SCAN and the screened hybrid HSE06 each relaxed all the atoms, at a fixed lattice. The learned potential PET-MAD proposed the forms. Each defect is in its lowest held charge, and a group such as OH is whole unless a note says otherwise. A layer's band edges are calculated apart, in the same functional on a k-mesh, and lined up by the potential at its inner atoms. They are the bulk material's, and lack a thin layer's confinement, though a monolayer's are those of the lone sheet. A crystal's have r²SCAN's shift from spin–orbit coupling, which nothing else has, and a glass's lie in the tails of its bands. Against 10 measured activation energies of H₂'s reaction with dangling bonds and of the H's loss, with zero-point terms, HSE06 was 0.35 eV off on average (16% of their size). That missed our marks, but beat predicting no change between like cases. The others' mean misses were: HISS 0.36 eV (17%), r²SCAN 0.39 eV (18%). At the Si and Ge of a channel, its barriers counted from H₂ in the gas were on average 0.33 eV too low (21%), and its energies to free an H atom 0.48 eV too high (18%). Some of the measured barriers count from H₂ dissolved in the oxide, which could move that first error by 0.1 eV (6%) either way. Those are all in Si, SiGe, SiC or SiO₂, and no other material's, passivant's or step's energy was checked. r²SCAN's anharmonic X–H stretches were on average 2.6% from 12 measured ones, some of them on free surfaces. That failed our check, as it did no better between like cases than predicting no change. Against 10 measured levels of dangling bonds at Si and SiC under SiO₂, HSE06 was 0.58 eV off on average (28% of the gap). That failed our check, as it did no better between like cases than predicting no change. On Si its +1/0 levels were on average 0.31 eV too low (28%), and its 0/−1 levels 0.13 eV too high (12%). On SiC those of a C adatom over a second-layer C, which may not be the measured centre, were 2.01 eV too high (62%). On the hollow site, which was tried afterwards, its +1/0 level was 0.43 eV too low (13%), and its 0/−1 level 0.92 eV too high (28%). Against 46 measured levels of main-group defects in bulk crystals, placed in the middle of such stacks' channels, HSE06 gave a value for 43, and was 0.13 eV off on average (7% of the gap). That missed our marks, but beat predicting no change between like cases. Against 24 measured levels of transition metals placed likewise, HSE06 was 0.18 eV off on average (13% of the gap). That passed our check. Against 9 measured levels in insulators, which are less surely assigned, HSE06 gave a value for 7, and was 0.54 eV off on average (8% of the insulator's calculated gap), mostly too low. That missed our marks, but beat predicting no change between like cases. Against 36 measured valence offsets at insulators, HSE06 was 0.73 eV off on average (36% of their size), mostly too low. That missed our marks, but beat predicting no change between like cases. HSE06's isotropic hyperfine couplings were a median of 22% from 9 measured ones. That missed our marks, but beat predicting no change between like cases. For Al₂O₃ on Al₀.₂₅Ga₀.₇₅N(0001), the HSE06 barrier for holes from Al₀.₂₅Ga₀.₇₅N into amorphous Al₂O₃, at its (0001) face, is 0.77 eV (77%) under the median of 2 laboratories' measurements. For Al₂O₃ on Al₀.₂₅Ga₀.₇₅N(0001), the HSE06 barrier for electrons from Al₀.₂₅Ga₀.₇₅N into amorphous Al₂O₃, at its (0001) face, is 0.64 eV (30%) under one laboratory's measurement. On Al₂O₃ on Al₀.₂₅Ga₀.₇₅N(0001): The disorder of so small a cell leaves a built-in field of about 0.6 V/nm in the film, in HSE06, which shifts its levels with depth. The Al₂O₃ has partly ordered, following the crystal, with its O in five planes, so it is no true glass, though its band edges are taken as the glass's."], "members": [{"member": "F", "HSE06": 3.61, "HISS": 4.12, "TASK": 3.35, "r²SCAN": 2.95}, {"member": "H", "note": "In HSE06's charge +3 the passivant has left the vacancy's neighbours, and bonds only to O267. The stack's own O267 lies within 1.2 Å of the vacant site, so that charge's energies and levels aren't those of an open vacancy. In HSE06's charge +2 the passivant has left the vacancy's neighbours, and bonds only to O267. The vacancy has itself moved or spread, so that charge's energies and levels include a rearrangement, which the bare defect's may lack. With the passivant: In r²SCAN charge +3 lies 1.56 eV lower, by its relaxation alone, once the defect has moved to a site nearby, which isn't counted here. With the passivant: In HSE06 these atoms have left their sites in the clean stack, by up to 2.2 Å: in charge +3, O267; in charge +2, O185 and O267. The energies and levels of such a charge include that rearrangement.", "HSE06": 3.54, "HISS": 4.11, "TASK": 3.12, "r²SCAN": 2.89}], "agreement": {"margin": 0.05, "HISS against HSE06": {"on_each_member's_sign": {"agree": 2, "disagree": 0}, "on_each_pair's_order": {"agree": 0, "disagree": 0, "too_close_to_tell": 1}, "mean_difference": 0.54, "mean_absolute_difference_as_percent_of_the_mean_size": 15.1, "mean_absolute_difference_in_changes_between_members_as_percent_of_their_mean_size": 85.7}, "TASK against HSE06": {"on_each_member's_sign": {"agree": 2, "disagree": 0}, "on_each_pair's_order": {"agree": 1, "disagree": 0}, "mean_difference": -0.34, "mean_absolute_difference_as_percent_of_the_mean_size": 9.5, "mean_absolute_difference_in_changes_between_members_as_percent_of_their_mean_size": 228.6}, "r²SCAN against HSE06": {"on_each_member's_sign": {"agree": 2, "disagree": 0}, "on_each_pair's_order": {"agree": 1, "disagree": 0}, "mean_difference": -0.655, "mean_absolute_difference_as_percent_of_the_mean_size": 18.3, "mean_absolute_difference_in_changes_between_members_as_percent_of_their_mean_size": 14.3}}}, {"quantity": "the level 0/−1 with the passivant, in eV over the valence edge of Al₀.₂₅Ga₀.₇₅N", "methods_and_checks": ["Plane-wave PAW DFT, with waves that fade out about a cutoff of 510 eV and end at 561, the one k-point (¼, ¼, ¼) and 0.01 eV of Gaussian smearing. The meta-GGA r²SCAN and the screened hybrid HSE06 each relaxed all the atoms, at a fixed lattice. The learned potential PET-MAD proposed the forms. Each defect is in its lowest held charge, and a group such as OH is whole unless a note says otherwise. A layer's band edges are calculated apart, in the same functional on a k-mesh, and lined up by the potential at its inner atoms. They are the bulk material's, and lack a thin layer's confinement, though a monolayer's are those of the lone sheet. A crystal's have r²SCAN's shift from spin–orbit coupling, which nothing else has, and a glass's lie in the tails of its bands. Against 10 measured activation energies of H₂'s reaction with dangling bonds and of the H's loss, with zero-point terms, HSE06 was 0.35 eV off on average (16% of their size). That missed our marks, but beat predicting no change between like cases. The others' mean misses were: HISS 0.36 eV (17%), r²SCAN 0.39 eV (18%). At the Si and Ge of a channel, its barriers counted from H₂ in the gas were on average 0.33 eV too low (21%), and its energies to free an H atom 0.48 eV too high (18%). Some of the measured barriers count from H₂ dissolved in the oxide, which could move that first error by 0.1 eV (6%) either way. Those are all in Si, SiGe, SiC or SiO₂, and no other material's, passivant's or step's energy was checked. r²SCAN's anharmonic X–H stretches were on average 2.6% from 12 measured ones, some of them on free surfaces. That failed our check, as it did no better between like cases than predicting no change. Against 10 measured levels of dangling bonds at Si and SiC under SiO₂, HSE06 was 0.58 eV off on average (28% of the gap). That failed our check, as it did no better between like cases than predicting no change. On Si its +1/0 levels were on average 0.31 eV too low (28%), and its 0/−1 levels 0.13 eV too high (12%). On SiC those of a C adatom over a second-layer C, which may not be the measured centre, were 2.01 eV too high (62%). On the hollow site, which was tried afterwards, its +1/0 level was 0.43 eV too low (13%), and its 0/−1 level 0.92 eV too high (28%). Against 46 measured levels of main-group defects in bulk crystals, placed in the middle of such stacks' channels, HSE06 gave a value for 43, and was 0.13 eV off on average (7% of the gap). That missed our marks, but beat predicting no change between like cases. Against 24 measured levels of transition metals placed likewise, HSE06 was 0.18 eV off on average (13% of the gap). That passed our check. Against 9 measured levels in insulators, which are less surely assigned, HSE06 gave a value for 7, and was 0.54 eV off on average (8% of the insulator's calculated gap), mostly too low. That missed our marks, but beat predicting no change between like cases. Against 36 measured valence offsets at insulators, HSE06 was 0.73 eV off on average (36% of their size), mostly too low. That missed our marks, but beat predicting no change between like cases. HSE06's isotropic hyperfine couplings were a median of 22% from 9 measured ones. That missed our marks, but beat predicting no change between like cases. For Al₂O₃ on Al₀.₂₅Ga₀.₇₅N(0001), the HSE06 barrier for holes from Al₀.₂₅Ga₀.₇₅N into amorphous Al₂O₃, at its (0001) face, is 0.77 eV (77%) under the median of 2 laboratories' measurements. For Al₂O₃ on Al₀.₂₅Ga₀.₇₅N(0001), the HSE06 barrier for electrons from Al₀.₂₅Ga₀.₇₅N into amorphous Al₂O₃, at its (0001) face, is 0.64 eV (30%) under one laboratory's measurement. On Al₂O₃ on Al₀.₂₅Ga₀.₇₅N(0001): The disorder of so small a cell leaves a built-in field of about 0.6 V/nm in the film, in HSE06, which shifts its levels with depth. The Al₂O₃ has partly ordered, following the crystal, with its O in five planes, so it is no true glass, though its band edges are taken as the glass's."], "members": [{"member": "F", "HSE06": 3.91, "HISS": 4.49, "TASK": 3.73, "r²SCAN": 3.3}, {"member": "H", "note": "In HSE06's charge +3 the passivant has left the vacancy's neighbours, and bonds only to O267. The stack's own O267 lies within 1.2 Å of the vacant site, so that charge's energies and levels aren't those of an open vacancy. In HSE06's charge +2 the passivant has left the vacancy's neighbours, and bonds only to O267. The vacancy has itself moved or spread, so that charge's energies and levels include a rearrangement, which the bare defect's may lack. With the passivant: In r²SCAN charge +3 lies 1.56 eV lower, by its relaxation alone, once the defect has moved to a site nearby, which isn't counted here. With the passivant: In HSE06 these atoms have left their sites in the clean stack, by up to 2.2 Å: in charge +3, O267; in charge +2, O185 and O267. The energies and levels of such a charge include that rearrangement.", "HSE06": 3.75, "HISS": 4.32, "TASK": 3.51, "r²SCAN": 3.16}], "agreement": {"margin": 0.05, "HISS against HSE06": {"on_each_member's_sign": {"agree": 2, "disagree": 0}, "on_each_pair's_order": {"agree": 1, "disagree": 0}, "mean_difference": 0.575, "mean_absolute_difference_as_percent_of_the_mean_size": 15.0, "mean_absolute_difference_in_changes_between_members_as_percent_of_their_mean_size": 6.2}, "TASK against HSE06": {"on_each_member's_sign": {"agree": 2, "disagree": 0}, "on_each_pair's_order": {"agree": 1, "disagree": 0}, "mean_difference": -0.21, "mean_absolute_difference_as_percent_of_the_mean_size": 5.5, "mean_absolute_difference_in_changes_between_members_as_percent_of_their_mean_size": 37.5}, "r²SCAN against HSE06": {"on_each_member's_sign": {"agree": 2, "disagree": 0}, "on_each_pair's_order": {"agree": 1, "disagree": 0}, "mean_difference": -0.6, "mean_absolute_difference_as_percent_of_the_mean_size": 15.7, "mean_absolute_difference_in_changes_between_members_as_percent_of_their_mean_size": 12.5}}}]}